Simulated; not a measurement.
{"formula": "NaCoScCl6", "space_group": "P-31c", "property": "magnetic ordering temperature, exchange couplings and magnons", "method": {"name": "r²SCAN+U (U = 2.3 eV on Co) fit to collinear orders' energies, with a classical Monte Carlo", "program": "The DFT code and UppASD 6.0.2", "known_error": "On oxides and fluorides with a U it was mostly too low, and came within a quarter of the measured ordering temperature for 7 of 9 in our first test but only 1 of 11 in a second, where it gave 0.1 to 2 times the measured one, and it was far too high for a ferromagnetic iodide."}, "notes": ["These values belong to the calculated collinear order, which may well not be the real one, and another order would have others.", "The couplings are from the energies of collinear orders, with the relaxed crystal held. 9 runs were made, in cells of up to 36 atoms. The k-meshes have 12 to 32 points.", "The model leaves out anisotropy, which can hold a collinear order against a small gain.", "The Curie–Weiss temperature is much rougher than an ordering temperature, and can have the wrong sign where couplings compete.", "A coupling's neighbours are the number of such pairs that an atom of its first site has, on average.", "With the same couplings, quantum spins S would have mean-field and Curie–Weiss temperatures (S + 1)/S times as large as these classical ones.", "With a U the couplings and magnons may still be too strong. Classical spins order too low, which can hide that in the temperature.", "The remaining notes are on the crystal's structure and ground state.", "In our tests on five chlorides and bromides, the gap in r²SCAN with a U was up to 1.5 eV too narrow.", "r²SCAN+U can choose the wrong magnetic order, or give one to a crystal that really has none."], "caution": "Some of these results are doubtful; see the notes after them.", "values": {"curie_temperature_K": null, "mean_field_temperature_K": null, "curie_weiss_temperature_K": -0.6, "model_keeps_the_order": false, "magnon_bandwidth_meV": null, "mean_spins_with_what_they_induce_μB": {"Co": 3.0}, "chief_couplings": [{"pair": "Co–Co", "distance_Å": 6.37, "neighbours": 6, "J_meV": -0.01}, {"pair": "Co–Co", "distance_Å": 7.14, "neighbours": 6, "J_meV": -0.01}]}, "structure": {"cell": {"a": 6.366, "c": 12.25}, "sites": [["Na", "2b", 0, 0, 0], ["Co", "2c", "1/3", "2/3", 0.25], ["Sc", "2d", "2/3", "1/3", 0.25], ["Cl", "12i", 0.0038, 0.3593, 0.1364]], "relaxed_in": "r²SCAN+U (U = 2.3 eV on Co)", "starting_structure": "a calculated one from the Alexandria database"}, "ground_state": {"method": "r²SCAN+U", "program": "dft", "energy_above_hull_meV_per_atom": 3, "magnetic_order": "ferromagnetic", "kind_of_order_is_decided_in_this_method": false}, "notes_on_the_results": {"notes": ["They are fitted to E = −Σ J e·e over pairs of unit vectors, so a positive J favours parallel spins. There are 2 couplings, out to 7.1 Å, which take in those of longer bonds. The fit misses the energies by 0.00 meV per spin, where those energies span 0.10 meV per spin. One of the orders lies 0.10 meV per spin below the calculated order.", "All of one atom's couplings add up to: Co −0.15 meV.", "Cooled in UppASD, the model ends in a spiral or canted state, 0.10 meV per spin below this order. In that state the Co–Co pairs at 6.37 Å that are parallel in this order have a mean cosine of −0.33, and the Co–Co pairs at 7.14 Å that are parallel in this order have a mean cosine of −0.33.", "In a classical Monte Carlo (UppASD) the cooled state orders at 0.07 K, against 0.20 K in mean field. Since that state isn't the collinear order that was calculated, neither of its temperatures is given as a value. In one direction its order has next to no stiffness, since its layers or chains are hardly coupled or since couplings cancel, and a lone layer or chain of such spins never quite orders. So the Monte Carlo's figure is only an estimate: the temperature at which the order spreads across the finite sample that was simulated, or across one of its layers. Whether and where the real crystal orders would depend on its anisotropy and on quantum fluctuations, which are left out.", "The remaining notes are on the crystal's structure and ground state.", "The magnetic order is undecided, since the lowest states are too close to rank with confidence."]}, "run_times": {"this_property": ["r²SCAN+U single point, 2 runs (18 atoms, 32 k-points, spin-polarised): 38 to 43 s each on 4 vCPUs (Intel Xeon).", "r²SCAN+U single point, 7 runs (36 atoms, spin-polarised): from 24 s (12 k-points) to 36 s (16 k-points) on 16 vCPUs (Intel Xeon), summing to 3.4 min.", "UppASD, classical Heisenberg Monte Carlo temperature scan with the model's ground state (2 spins and 12 couplings per cell, supercells of some thousands of spins): 1.8 min on 16 vCPUs (AMD EPYC).", "Together these used 88 vCPU-minutes."]}}